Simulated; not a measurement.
{"formula": "YCrGeO5", "space_group": "Pbam", "property": "altermagnetism and spin splitting", "method": {"name": "r²SCAN+U (U = 1 eV on Cr)", "program": "dft", "known_error": "Its classing of a given order agreed with a second analysis for all 137 antiferromagnets in our tests, so it is as sure as the calculated order and structure."}, "notes": ["The remaining notes are on the crystal's structure and ground state.", "In our tests on oxides, the gap in r²SCAN with a U missed measured ones by 0.5 eV on average, and was about as often too wide as too narrow.", "r²SCAN+U can choose the wrong magnetic order, or give one to a crystal that really has none."], "structure": {"cell": {"a": 7.365, "b": 8.424, "c": 5.688}, "sites": [["Y", "4g", 0.1447, 0.3259, 0], ["Cr", "4e", 0, 0, 0.2522], ["Ge", "4h", 0.1136, 0.644, 0.5], ["O", "4f", 0, 0.5, 0.2872], ["O", "4g", 0.1693, 0.0556, 0], ["O", "4h", 0.1622, 0.0768, 0.5], ["O", "8i", 0.1056, 0.783, 0.252]], "relaxed_in": "r²SCAN+U (U = 1 eV on Cr)", "starting_structure": "a calculated one from the Materials Project"}, "values": {"is_altermagnet": false, "largest_spin_moment_within_a_sphere_μB": 2.37, "best_other_order_less_best_altermagnet_meV_per_magnetic_atom": -33}, "ground_state": {"method": "r²SCAN+U", "program": "dft", "energy_above_hull_meV_per_atom": 0, "magnetic_order": "antiferromagnetic"}, "notes_on_the_results": {"notes": ["In the calculated order, spins are opposed in all of the Cr–Cr pairs at 2.82 Å and in all at 2.87 Å. The real crystal's pattern can be another.", "It isn't an altermagnet, since an inversion takes one spin's atoms to the other's, which makes the two spins' bands the same at every k-point. Of the orders that were searched, the best altermagnet lies 33 meV per Cr higher. That compares the best order of each sort on the structure and k-points of the search's rougher runs, and so leaves out what each gains by relaxing."]}}